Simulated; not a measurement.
{"subject": "CdTe with Cl on 3.12% of the Te sites (4.5×10²⁰ cm⁻³)", "series": ["Dopants on 3.12% of the Te sites of CdTe (4.5×10²⁰ cm⁻³)", "Cl on Te in CdTe"], "host": {"name": "CdTe", "space_group": "F-43m", "conventional_vectors_ang": {"a": [6.517, 0.0, 0.0], "b": [0.0, 6.517, 0.0], "c": [0.0, 0.0, 6.517]}, "about": "Its lattice was relaxed beforehand in our DFT code, with r²SCAN+rVV10.", "conduction_edge_at": "Γ", "valence_edge_at": "Γ"}, "cell": {"about": "One neutral dopant in a periodic cell with the undoped lattice, so the dopants form an ordered array, all of them substitutional, with no pairs, clusters or compensating defects. It doesn't show whether so much can be dissolved, or how much of it would be active in a real sample. In particular, one neutral dopant can't form a negative DX centre by taking another's electron.", "formula": "Cd32Te31Cl", "nearest_dopants_apart_ang": 13.0, "vectors_ang": [[13.034, 0.0, 0.0], [0.0, 13.034, 0.0], [0.0, 0.0, 13.034]]}, "structure": {"method": "r²SCAN in VASP 6.6.1 (our patched build), on a k-mesh of 3×3×3, through Γ, with our own optimiser. PBEsol first relaxed 6 starts with no symmetry in a cell of 64 atoms: the dopant on its site, with its neighbours moved out or in, with a bond broken in either of two ways, and shaken. r²SCAN then relaxed the lowest few there, each with the symmetry that it nearly had, and the best once more with no symmetry and a bond stretched. A form with less symmetry is taken only if it's lower by about 0.03 eV. In r²SCAN, a dopant whose valence differs from the replaced atom's began with a moment, and unless one is given lost it, or was lower without it. A hybrid's own relaxation, which wasn't run, might trap a carrier that this leaves free.", "site": "Te site, beside 4 Cd", "point_group": "-43m", "keeps_the_site's_symmetry": true, "dopant's_move_ang": 0.0, "bonds_ang": ["Cd 2.823", "Cd 2.823", "Cd 2.823", "Cd 2.823"], "the_replaced_atom's_bonds_ang": ["Cd 2.822", "Cd 2.822", "Cd 2.822", "Cd 2.822"], "atoms_near_the_dopant_ang": ["Cl 0.000 0.000 0.000", "Cd -1.630 -1.630 -1.630", "Cd -1.630 1.630 1.630", "Cd 1.630 -1.630 1.630", "Cd 1.630 1.630 -1.630"]}, "lattice_strain": {"method": "r²SCAN in VASP 6.6.1 (our patched build): the doped cell's stress, less the undoped cell's and corrected for the plane waves' cutoff and the forces left on its atoms, over the host's stiffness. This is the strain that would free the cell, to first order, averaged over the dopant's orientations. It includes the free carriers' own effect. The bands below are at the undoped lattice, and the gap's further change is the undoped host's under this strain, in r²SCAN.", "known_error": "Against measured lattices, for 17 dopants in Si, Ge, diamond, GaAs, GaSb and two oxides, the median error in the strain over the dopants' density was 0.25 Å³, or 9%, with every sign right, which passed our check. In those oxides, Nb's in SrTiO₃ was 1% too large, and Sn's in In₂O₃ 37% too small. It has no layered host. ", "mean_linear_strain_percent": 0.045, "linear_strain_over_the_dopants'_density_ang3": 1.01, "gap's_further_change_eV": -0.004}, "bands": {"method": "Each method is a self-consistent run in VASP 6.6.1 (our patched build) on the structure above, with a Gaussian smearing of 0.08 eV and no spin–orbit coupling. Our own script unfolds its orbitals by projecting them on the host's Bloch states. A doped cell's band edge is where most of the weight of the host's edge state has gone, so the dopant's own states may lie in the gap beyond it. Where the dopant splits degenerate states, an edge or valley is the mean of those that fold onto one k-point of the cell. Changes are from the same cell with no dopant, and an edge's own shift is against the mean potential at the cores of the host's atoms beyond the dopant's neighbours. A share on an atom is that of the weight within all the atoms' spheres. Carriers count as free where over half of their orbital (or 35%, if that gives a whole number of them) lies on the host's few states nearest the edge, or nearly all on its nearest dozen, and the edge itself holds some. Two filled orbitals that share one such state evenly count as one. The plane waves reach 330 eV, with the PAW files Cd_GW, Cl_GW and Te_GW. The undoped host's Fermi surface for that many carriers comes from fine k-meshes of its primitive cell, in the same method, at 0 K, and gives the rigid bands' values. The unfolded band's shift and slope at 4 pairs of k-points then give the values with the dopant, and those with the same carriers in a uniform background in its place. Those points lie away from the array's Bragg planes, on HSE06's surface for the nearest of 0.5, 1, 2 or 3 carriers in the cell. An ordered array also slows an orbital just by mixing in the host's states that it folds nearby, as a random alloy wouldn't. So the slope is divided by that which the same mixture of up to 14 of the nearest would have in the rigid bands. The Fermi level and the edges keep the array's repulsion between those states, except among nearly level ones, whose mean is taken. The optical mass is ne²/ε₀ωp², with ωp unscreened, so a measured plasma edge lies lower by about √ε∞. It has no enhancement by phonons. None of these functionals has the carriers' dynamical screening, which narrows a real doped crystal's gap, and only the hybrid has part of their exchange. The absorption edge is the lowest vertical transition that the carriers don't block, whether or not it's allowed, with no excitons or band tails. The band that holds no carriers is taken to shift as its edge does. The array folds host states near the conduction edge onto each other, and the dopant's self-consistent potential mixes them. The scattering potential is the root-mean-square matrix element between those that first become nearly level, about 1.21 eV from the edge and 0.48 Å⁻¹ apart, times the cell's volume. Where a second band is nearly level at the same wavevector, the mean includes the element with it too, which may be zero by symmetry. In the Born approximation the rate of scattering between them goes as its square. It isn't a mobility, and says nothing of scattering between other states. It's left out where the dopant mixes them strongly with further levels.", "known_error": "The masses missed our check against measured plasma energies: for 10 pairs of host and dopant, HSE06's median error was 32%, and the meta-GGAs' 19 to 34%. In HSE06, Mo in In₂O₃ got no mass, and counts as a miss. P in Ge was within 1%, Sn in In₂O₃ about 10% too light, C in GaAs 45% too heavy, and Nb in SrTiO₃ 65% too light. Two labs' masses for Al in ZnO themselves differ by a factor of 1.8. The rise of the absorption edge, or of the Fermi level over the valence edge, missed our check: for 10 donors in oxides and GaN, HSE06's was always above the measured one, by a median of 0.24 eV, or 82%, and the meta-GGAs' by 0.23 to 0.29 eV. It had the right order in 39 of the 41 pairs of one lab's samples that differ by over 0.05 eV. The gap's narrowing by carriers missed our check: for Si in β-Ga₂O₃ and Zn in GaAs, HSE06 gave only about 12% of that inferred from measurements, and the meta-GGAs about 5%. In our tests on F in ZnO and Al in Si, a cutoff of 620 eV with finer grids moved the meta-GGAs' change of gap, Fermi level and mass by at most 1%. For Al in 54 atoms of Si, a finer k-mesh moved HSE06's by 3%, 1% and under 1%. The array's shape matters. For 147 dopants in two shapes of cell, scaled to one concentration, r²SCAN's change of gap differed by a median of 0.012 eV (28% of it), and for one in ten by over 0.04 eV, or more than its own size. Between two shapes of cell, for 120 donors and acceptors in r²SCAN, the dopant's effect on the Fermi level differed by a median of 0.006 eV (2% of its depth), and for one in ten by over 0.04 eV (9%). Its effect on the mass differed by under 4% of the mass for nine in ten. ", "HSE06, a screened hybrid": {"k_mesh": "2×2×2, shifted off Γ", "spin": "It was run without spin.", "outcome": "Each dopant gives 1 free electron to the host's conduction band, or 4.5×10²⁰ cm⁻³.", "undoped_gap_eV": 1.543, "gap_change_eV": -0.115, "conduction_edge": {"shift_eV": -0.185, "weight_kept_percent": 94, "on_the_dopant_percent": 1.4}, "valence_edge": {"shift_eV": -0.069, "weight_kept_percent": 95, "on_the_dopant_percent": 0.3}, "free_electrons": {"with_the_dopant": {"fermi_level_above_the_conduction_edge_eV": 0.993, "fermi_level_above_the_valence_edge_eV": 2.421, "absorption_edge's_rise_eV": 0.968, "optical_mass_in_electron_masses": 0.356, "unscreened_plasma_energy_eV": 1.32}, "undoped_in_a_uniform_background": {"gap_change_eV": -0.048, "fermi_level_above_the_conduction_edge_eV": 1.051, "absorption_edge's_rise_eV": 1.094, "optical_mass_in_electron_masses": 0.337, "unscreened_plasma_energy_eV": 1.36}, "undoped_with_rigid_bands": {"fermi_level_above_the_conduction_edge_eV": 1.035, "absorption_edge's_rise_eV": 1.126, "optical_mass_in_electron_masses": 0.341, "unscreened_plasma_energy_eV": 1.35}}, "band_at_the_fermi_surface": {"slope_over_the_undoped_band's": 0.96, "at_each_pair_of_k_points": [1.02, 0.95, 0.95, 0.94], "with_only_the_seven_nearest_put_down_to_the_array": 0.91, "with_the_array's_own_slowing": 0.85, "weight_kept_percent": 78, "on_the_dopant_percent": 3.2, "mostly_in_its_shell": "s", "on_the_replaced_atom_when_undoped_percent": 1.7}, "notes": ["The dopant's effect on the Fermi level's depth is uncertain, as another method's note shows."]}, "r²SCAN, a meta-GGA": {"k_mesh": "6×6×6, shifted off Γ", "spin": "It was run without spin.", "outcome": "Each dopant gives 1 free electron to the host's conduction band, or 4.5×10²⁰ cm⁻³.", "undoped_gap_eV": 1.208, "gap_change_eV": -0.083, "conduction_edge": {"shift_eV": -0.147, "weight_kept_percent": 94, "on_the_dopant_percent": 1.4}, "valence_edge": {"shift_eV": -0.064, "weight_kept_percent": 95, "on_the_dopant_percent": 0.4}, "free_electrons": {"with_the_dopant": {"fermi_level_above_the_conduction_edge_eV": 0.95, "fermi_level_above_the_valence_edge_eV": 2.074, "absorption_edge's_rise_eV": 0.951, "optical_mass_in_electron_masses": 0.384, "unscreened_plasma_energy_eV": 1.27}, "undoped_in_a_uniform_background": {"gap_change_eV": -0.011, "fermi_level_above_the_conduction_edge_eV": 1.006, "absorption_edge's_rise_eV": 1.08, "optical_mass_in_electron_masses": 0.359, "unscreened_plasma_energy_eV": 1.32}, "undoped_with_rigid_bands": {"fermi_level_above_the_conduction_edge_eV": 1.003, "absorption_edge's_rise_eV": 1.088, "optical_mass_in_electron_masses": 0.359, "unscreened_plasma_energy_eV": 1.32, "states_at_the_fermi_level_per_eV_cm3": 1.9e+21}, "rigid_bands'_change_with_spin_orbit_coupling": {"fermi_level's_depth_eV": 0.006, "optical_mass_percent": 0}}, "band_at_the_fermi_surface": {"slope_over_the_undoped_band's": 0.93, "at_each_pair_of_k_points": [0.92, 0.94, 0.94, 0.93], "with_only_the_seven_nearest_put_down_to_the_array": 0.88, "with_the_array's_own_slowing": 0.79, "weight_kept_percent": 77, "on_the_dopant_percent": 3.2, "mostly_in_its_shell": "s", "on_the_replaced_atom_when_undoped_percent": 1.7}, "notes": ["The dopant's effect on the Fermi level's depth is uncertain. Against the uniform background it's -0.06 eV by the sampled k-points, but -0.10 eV by the two cells' own k-meshes, of a depth of 0.95 eV."]}, "TASK, a meta-GGA made for band gaps": {"k_mesh": "6×6×6, shifted off Γ", "spin": "It was run without spin.", "outcome": "Each dopant gives 1 free electron to the host's conduction band, or 4.5×10²⁰ cm⁻³.", "undoped_gap_eV": 1.981, "gap_change_eV": -0.089, "conduction_edge": {"shift_eV": -0.155, "weight_kept_percent": 94, "on_the_dopant_percent": 1.2}, "valence_edge": {"shift_eV": -0.066, "weight_kept_percent": 95, "on_the_dopant_percent": 0.3}, "free_electrons": {"with_the_dopant": {"fermi_level_above_the_conduction_edge_eV": 0.841, "fermi_level_above_the_valence_edge_eV": 2.734, "absorption_edge's_rise_eV": 0.842, "optical_mass_in_electron_masses": 0.406, "unscreened_plasma_energy_eV": 1.24}, "undoped_in_a_uniform_background": {"gap_change_eV": -0.032, "fermi_level_above_the_conduction_edge_eV": 0.888, "absorption_edge's_rise_eV": 0.947, "optical_mass_in_electron_masses": 0.392, "unscreened_plasma_energy_eV": 1.26}, "undoped_with_rigid_bands": {"fermi_level_above_the_conduction_edge_eV": 0.881, "absorption_edge's_rise_eV": 0.97, "optical_mass_in_electron_masses": 0.395, "unscreened_plasma_energy_eV": 1.26}}, "band_at_the_fermi_surface": {"slope_over_the_undoped_band's": 0.97, "at_each_pair_of_k_points": [0.98, 0.97, 0.97, 0.97], "with_only_the_seven_nearest_put_down_to_the_array": 0.94, "with_the_array's_own_slowing": 0.86, "weight_kept_percent": 82, "on_the_dopant_percent": 2.6, "mostly_in_its_shell": "s", "on_the_replaced_atom_when_undoped_percent": 1.5}, "scattering_potential_for_electrons_eV_ang3": 56.0, "notes": ["The dopant's effect on the Fermi level's depth is uncertain. Against the uniform background it's -0.05 eV by the sampled k-points, but -0.08 eV by the two cells' own k-meshes, of a depth of 0.84 eV."]}, "LAK, a meta-GGA made for gaps and bonding": {"k_mesh": "6×6×6, shifted off Γ", "spin": "It was run without spin.", "outcome": "Each dopant gives 1 free electron to the host's conduction band, or 4.5×10²⁰ cm⁻³.", "undoped_gap_eV": 1.41, "gap_change_eV": -0.1, "conduction_edge": {"shift_eV": -0.161, "weight_kept_percent": 92, "on_the_dopant_percent": 1.5}, "valence_edge": {"shift_eV": -0.062, "weight_kept_percent": 95, "on_the_dopant_percent": 0.4}, "free_electrons": {"with_the_dopant": {"fermi_level_above_the_conduction_edge_eV": 0.902, "fermi_level_above_the_valence_edge_eV": 2.212, "absorption_edge's_rise_eV": 0.886, "optical_mass_in_electron_masses": 0.39, "unscreened_plasma_energy_eV": 1.26}, "undoped_in_a_uniform_background": {"gap_change_eV": -0.004, "fermi_level_above_the_conduction_edge_eV": 0.967, "absorption_edge's_rise_eV": 1.048, "optical_mass_in_electron_masses": 0.355, "unscreened_plasma_energy_eV": 1.32}, "undoped_with_rigid_bands": {"fermi_level_above_the_conduction_edge_eV": 0.967, "absorption_edge's_rise_eV": 1.051, "optical_mass_in_electron_masses": 0.355, "unscreened_plasma_energy_eV": 1.33}}, "band_at_the_fermi_surface": {"slope_over_the_undoped_band's": 0.91, "at_each_pair_of_k_points": [0.88, 0.91, 0.92, 0.91], "with_only_the_seven_nearest_put_down_to_the_array": 0.84, "with_the_array's_own_slowing": 0.71, "weight_kept_percent": 71, "on_the_dopant_percent": 3.6, "mostly_in_its_shell": "s", "on_the_replaced_atom_when_undoped_percent": 1.7}, "notes": ["The dopant's effect on the Fermi level's depth is uncertain. Against the uniform background it's -0.07 eV by the sampled k-points, but -0.12 eV by the two cells' own k-meshes, of a depth of 0.90 eV."]}}, "run_times": ["PBEsol relaxation of a doped cell in VASP, 6 runs (64 atoms): 467 to 1,263 s each on 8 vCPUs (AMD EPYC).", "r²SCAN relaxation of a doped cell in VASP, 2 runs (64 atoms): 706 to 4,637 s each on 32 vCPUs (AMD EPYC).", "r²SCAN bands of the doped cell in VASP (64 atoms): 959 s on 32 vCPUs (Intel Xeon).", "r²SCAN stress of the doped cell in VASP (64 atoms): 1,159 s on 32 vCPUs (Intel Xeon).", "r²SCAN stress of the undoped cell in VASP (64 atoms): 1,179 s on 32 vCPUs (AMD EPYC).", "r²SCAN bands of the undoped cell in VASP (64 atoms): 1,039 s on 32 vCPUs (AMD EPYC).", "r²SCAN bands of the undoped cell with carriers in a uniform background in VASP (64 atoms): 624 s on 32 vCPUs (AMD EPYC).", "TASK bands of the doped cell in VASP (64 atoms): 1,295 s on 32 vCPUs (AMD EPYC).", "TASK bands of the undoped cell in VASP (64 atoms): 885 s on 32 vCPUs (AMD EPYC).", "TASK bands of the undoped cell with carriers in a uniform background in VASP (64 atoms): 668 s on 32 vCPUs (AMD EPYC).", "LAK bands of the doped cell in VASP (64 atoms): 1,298 s on 32 vCPUs (AMD EPYC).", "LAK bands of the undoped cell in VASP (64 atoms): 1,099 s on 32 vCPUs (Intel Xeon).", "LAK bands of the undoped cell with carriers in a uniform background in VASP (64 atoms): 639 s on 32 vCPUs (AMD EPYC).", "HSE06 bands of the doped cell in VASP (64 atoms): 8,847 s on 32 vCPUs (Intel Xeon).", "HSE06 bands of the undoped cell in VASP (64 atoms): 8,037 s on 32 vCPUs (AMD EPYC).", "HSE06 bands of the undoped cell with carriers in a uniform background in VASP (64 atoms): 6,717 s on 32 vCPUs (AMD EPYC)."]}